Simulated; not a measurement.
{"formula": "CrTaF6", "space_group": "I4/mmm", "property": "surface energy and band edges", "of": {"face": "(1 0 1)", "termination": "half a plane of Cr, with 2 F at 1.17 Å beneath it as cut"}, "method": {"name": "r²SCAN on a slab, with HSE06 for the band edges that are marked so", "program": "dft"}, "notes": ["The cut leaves half of one plane on each side, and a face that ends in a whole plane can have very different values.", "The cut breaks 10.3 Cr–F (1.97 to 2.40 Å) bonds per nm², for the two new faces together.", "The slab is bare and stoichiometric. A learned potential (PET-OMat) chose its cut and starting positions, from which r²SCAN relaxed it, with its middle held.", "The values leave out spin–orbit coupling.", "The remaining notes are on the crystal's structure and ground state.", "The magnetic orders were compared without spin–orbit coupling, which is strong on Ta, and can change which is lowest.", "r²SCAN can choose the wrong magnetic order, or give one to a crystal that really has none.", "r²SCAN puts the magnetic metals Cr, Fe and Co too low in energy beside many of their compounds, so this crystal's energy above the hull may be too high."], "caution": "Some of these results are doubtful; see the notes after them.", "structure": {"cell": {"a": 5.647, "c": 8.63}, "sites": [["Cr", "2a", 0, 0, 0], ["Ta", "2b", 0, 0, 0.5], ["F", "4e", 0, 0, 0.2784], ["F", "8h", 0.2471, 0.2471, 0]], "relaxed_in": "r²SCAN", "starting_structure": "a calculated one from the Alexandria database", "slab": {"atoms": 80, "thickness_A": 23.6, "surface_cell": {"a": 5.65, "b": 10.31, "gamma": 90.0}}}, "values": {"surface_energy_J_per_m2": null, "ionisation_energy_eV": null, "electron_affinity_eV": null}, "ground_state": {"method": "r²SCAN", "program": "dft", "energy_above_hull_meV_per_atom": 108, "magnetic_order": "antiferromagnetic", "kind_of_order_is_decided_in_this_method": false}, "notes_on_the_results": {"notes": ["The slab, or the cell that it's set against, may not have kept the crystal's state of spins and orbitals, since the slab has under a quarter of that cell's gap. So its figures are unreliable, and none is given as a value.", "In r²SCAN+U (U = 1 eV on Cr) the crystal has a gap of 0.23 eV. Here it's relaxed and cut without the U, which our slabs keep only for closed shells, or for magnets with a clear gap. The slab's d or f electrons may still have settled in other orbitals than the crystal's, which isn't checked directly.", "The remaining notes are on the crystal's structure and ground state.", "The crystal's relaxation began in space group Fm-3m with 8 atoms in the primitive cell, and didn't keep that symmetry.", "The magnetic order is undecided, since the states that were compared may fill their orbitals differently.", "Against the structure on which the magnetic orders were first compared, the lowest one's relaxation strains the crystal by up to 5.0% and shifts atoms by up to 0.17 Å.", "Without a U, the gap in r²SCAN of a compound with moments on an open d shell can be several times too narrow."], "on_the_method": {"known_error": "None applies, since it gives no value."}}, "run_times": {"this_property": ["The learned potential PET-OMat, first guess at the structure, which DFT may not use (16 atoms): 12 s on 4 vCPUs (AMD EPYC).", "The learned potential PET-OMat, screening and relaxations of candidate slabs, 3 runs (at most 96 atoms): from 2.7 min (1 face) to 13 min (12 faces) on 16 vCPUs (AMD EPYC), summing to 20 min.", "r²SCAN relaxation in a fixed cell, 12 runs (spin-polarised, cell with vacuum): from 36 s (32 atoms, 16 k-points, 6 steps) to 24 min (96 atoms, 20 k-points, 11 steps) on 16 vCPUs, summing to 84 min.", "r²SCAN single point, 18 runs (spin-polarised): from 16 s (32 atoms, 25 k-points, cell with vacuum) to 8.4 min (64 atoms, 35 k-points, cell with vacuum) on 16 vCPUs, summing to 52 min.", "r²SCAN single point, 4 runs (spin-polarised): from 14 s (16 atoms, 100 k-points) to 39 s (32 atoms, 9 k-points, cell with vacuum) on 4 vCPUs (Intel Xeon), summing to 1.8 min.", "r²SCAN single point with band energies, 5 runs (spin-polarised, cell with vacuum): from 30 s (48 atoms, 25 k-points, bands at 17 k-points) to 13 min (80 atoms, 60 k-points, bands at 18 k-points) on 16 vCPUs, summing to 30 min.", "r²SCAN single point with band energies, 2 runs (16 atoms, bands at 1 k-point, spin-polarised): 11 s (32 k-points) and 14 s (64 k-points) on 4 vCPUs (Intel Xeon).", "HSE06 single point with band energies (16 atoms, 32 k-points, bands at 1 k-point, spin-polarised): 21 s on 16 vCPUs (Intel Xeon).", "HSE06 single point, 4 runs (spin-polarised, cell with vacuum): from 3.0 min (32 atoms, 9 k-points) to 7.5 min (64 atoms, 6 k-points) on 16 vCPUs, summing to 20 min.", "HSE06 single point (64 atoms, 6 k-points, spin-polarised, cell with vacuum): 8.2 min on 32 vCPUs (Intel Xeon).", "Together these used 60 vCPU-hours.", "These runs were for 5 cuts of its faces together."]}}